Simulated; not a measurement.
{"formula": "Pb3Bi2Po2S4", "space_group": "R-3m", "property": "band gap", "method": {"name": "HSE06, without phonons or spin–orbit coupling, but for the values that name the coupling", "program": "dft", "known_error": "In our tests on 56 compounds of Tl, Pb or Bi, HSE06 without spin–orbit coupling missed the measured gap by 0.5 eV on average, and was usually too wide."}, "notes": ["The change that spin–orbit coupling makes to the gap is from HSE06 made self-consistent with it.", "In our tests on 16 gaps under 4 eV, HSE06 with the coupling was 0.2 eV narrower than measured on average, and it can be 1 eV narrower in an ionic crystal.", "Coordinates of k are in the reciprocal axes of the conventional cell.", "The remaining notes are on the crystal's structure and ground state.", "Nearly all the compounds of Po from which the hull is built are copies of like elements' compounds, so a missing competing phase is likelier than usual."], "caution": "Some of these results are doubtful; see the notes after them.", "structure": {"cell": {"a": 4.261, "c": 61.396}, "sites": [["Pb", "3a", 0, 0, 0], ["Pb", "6c", 0, 0, 0.2783], ["Bi", "6c", 0, 0, 0.4438], ["Po", "6c", 0, 0, 0.1922], ["S", "6c", 0, 0, 0.0823], ["S", "6c", 0, 0, 0.3608]], "relaxed_in": "r²SCAN+rVV10", "starting_structure": "a calculated one, made by putting other elements into a structure from the Materials Project or the Crystallography Open Database, with its cell estimated from like compounds, by learned potentials and a fit to DFT's volumes"}, "values": {"band_gap_eV": 0.66, "gap_type": "direct", "valence_top_at": "zone-boundary point k = (0, 0, 1.5)", "conduction_bottom_at": "zone-boundary point k = (0, 0, 1.5)", "least_direct_gap_eV": 0.66, "band_gap_with_spin_orbit_eV": 0.0}, "ground_state": {"method": "r²SCAN+rVV10", "program": "dft", "energy_above_hull_meV_per_atom": 2, "band_gap_eV": 0.49, "band_gap_with_spin_orbit_eV": 0.0, "magnetic_order": "none"}, "notes_on_the_results": {"notes": ["With the coupling, any gap is under 0.05 eV."]}, "run_times": {"this_property": ["HSE06 single point with band energies, 2 runs (11 atoms, bands at 4 k-points): 37 s (25 k-points) and 89 s (49 k-points) on 16 vCPUs (AMD EPYC).", "HSE06+SOC single point with band energies (11 atoms, 49 k-points, bands at 1 k-point): 5.6 min on 32 vCPUs (AMD EPYC).", "Together these used 3.5 vCPU-hours."]}}